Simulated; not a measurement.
{"formula": "LaMoO5", "space_group": "P2_1/c", "property": "band gap", "method": {"name": "HSE06, without phonons or spin–orbit coupling, but for the values that name the coupling", "program": "dft", "known_error": "In our tests on 25 oxides of early transition metals to which it gave 2 to 4 eV, HSE06 missed the measured gap, mostly an edge of absorption, by 0.4 eV on average, and was usually too wide."}, "notes": ["Coordinates of k are in the reciprocal axes of the conventional cell."], "values": {"band_gap_eV": 3.73, "gap_type": "indirect", "valence_top_at": "Γ", "conduction_bottom_at": "zone-boundary point k = (0, 0, 0.5)", "least_direct_gap_eV": 3.81, "least_direct_gap_at": "zone-boundary point k = (0, 0, 0.5)", "band_gap_with_spin_orbit_eV": 3.73}, "structure": {"cell": {"a": 5.417, "b": 13.11, "c": 7.163, "beta": 115.57}, "sites": [["La", "4e", 0.1591, 0.0686, 0.2844], ["Mo", "4e", 0.4157, 0.1329, 0.8544], ["O", "4e", 0.0466, 0.5516, 0.9859], ["O", "4e", 0.2142, 0.0564, 0.9497], ["O", "4e", 0.2844, 0.6601, 0.4278], ["O", "4e", 0.2613, 0.2495, 0.2577], ["O", "4e", 0.4842, 0.5749, 0.8299]], "relaxed_in": "r²SCAN", "starting_structure": "a calculated one from the Alexandria database"}, "ground_state": {"method": "r²SCAN", "program": "dft", "energy_above_hull_meV_per_atom": 59, "band_gap_eV": 2.61, "magnetic_order": "none"}, "notes_on_the_results": {"notes": ["Spin–orbit coupling doesn't change the gap in r²SCAN on this structure, and so is taken not to change HSE06's."]}, "run_times": {"this_property": ["HSE06 single point with band energies (28 atoms, 24 k-points, bands at 4 k-points): 27 s on 32 vCPUs (AMD EPYC).", "r²SCAN+SOC single point with band energies (28 atoms, 24 k-points, with a search for the band edges over many further k-points): 27 s on 16 vCPUs (AMD EPYC).", "Together these used 22 vCPU-minutes.", "Of these, the runs added for a study of the band edges with spin–orbit coupling (methods run: r²SCAN+SOC) used 7.2 vCPU-minutes.", "A calculation may also rest on runs that weren't added for it."]}}